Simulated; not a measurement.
{"material": "amorphous Sn₄₈In₃₀Ga₂₂ oxide", "nominal_atomic_percent": {"Ga": 8.03, "In": 10.95, "O": 63.5, "Sn": 17.52}, "how_its_cells_were_made": "The learned potential PET-MAD-S 1.6 cooled 6 melts of about 100 atoms (starting temperature 3500 to 4000 K) at 77 to 88 K/ps, with its pressure corrected to DFT's, to 45% of their starting temperature, and then to 300 K in a few ps. VASP, in r²SCAN+rVV10 without spin, then relaxed each glass's atoms and volume at 0 K. Springs kept the hot anions from pairing. So fast a quench leaves more disorder than a real glass has, and the composition may really crystallise or unmix.", "cell": "Number 5 of 6. One cell's values scatter about the glass's.", "atoms_in_the_cell": {"Ga": 8, "In": 10, "O": 61, "Sn": 17}, "structure": {"method": "A learned potential's quench, last relaxed in r²SCAN+rVV10 by our DFT code.", "cubic_cell_side_angstrom": 10.784, "positions_angstrom": {"Ga": [[8.25, 7.48, 5.04], [6.35, 0.57, 10.77], [3.66, 0.16, 8.86], [9.86, 2.13, 10.28], [1.41, 7.05, 1.78], [1.7, 7.48, 9.54], [3.01, 8.85, 3.42], [2.63, 3.3, 6.02]], "In": [[1.24, 0.01, 0.96], [9.84, 6.79, 8.13], [6.96, 3.71, 1.12], [2.98, 0.34, 5.59], [6.24, 8.54, 2.28], [2.13, 6.3, 6.17], [5.72, 2.19, 6.32], [4.33, 5.66, 0.75], [7.76, 9.29, 7.9], [6.31, 5.6, 6.73]], "O": [[0.69, 1.76, 2.01], [7.76, 1.73, 7.35], [2.9, 10.66, 10.58], [5.91, 8.53, 7.03], [5.47, 4.87, 2.38], [2.91, 4.76, 4.83], [9.49, 8.08, 3.83], [8.1, 2.7, 10.23], [8.43, 5.76, 4.04], [7.25, 1.72, 4.8], [10.36, 0.39, 10.41], [3.54, 6.98, 9.9], [4.96, 0.27, 6.46], [1.51, 7.73, 3.5], [6.04, 4.19, 5.03], [3.84, 9.21, 4.97], [5.58, 4.39, 10.44], [8.16, 3.0, 2.77], [8.24, 7.34, 6.83], [1.19, 9.81, 5.39], [0.27, 8.59, 9.04], [0.67, 5.96, 9.26], [0.35, 4.05, 3.31], [9.83, 10.35, 7.29], [10.65, 6.26, 1.35], [4.25, 6.17, 6.73], [8.06, 0.26, 1.35], [5.75, 7.25, 0.51], [8.12, 8.16, 1.39], [1.98, 10.31, 2.95], [9.88, 0.37, 4.11], [9.65, 2.67, 5.33], [4.58, 9.34, 9.15], [2.85, 3.86, 9.88], [0.3, 7.34, 6.47], [8.56, 5.34, 9.06], [2.42, 5.55, 1.5], [3.72, 2.63, 7.41], [7.97, 5.51, 1.02], [5.04, 1.33, 9.47], [6.56, 7.86, 4.31], [2.31, 0.01, 7.64], [3.23, 3.07, 2.21], [8.2, 4.58, 6.51], [6.08, 10.36, 3.48], [7.74, 9.96, 5.84], [2.48, 7.94, 7.72], [8.56, 8.04, 9.56], [6.01, 1.86, 1.39], [1.57, 1.9, 5.36], [1.92, 8.3, 0.5], [5.51, 9.95, 0.85], [1.55, 4.43, 7.08], [0.37, 3.42, 0.03], [10.22, 2.89, 8.52], [6.13, 3.7, 7.89], [7.6, 10.44, 9.67], [6.09, 6.5, 8.64], [10.53, 9.42, 1.64], [4.14, 2.28, 4.84], [4.08, 8.09, 2.17]], "Sn": [[0.17, 9.43, 3.67], [3.95, 8.88, 0.25], [4.58, 3.26, 9.13], [1.46, 3.74, 1.69], [8.91, 0.81, 5.97], [5.81, 9.56, 5.33], [9.02, 9.67, 0.23], [0.83, 9.33, 7.28], [8.06, 3.82, 4.63], [9.05, 6.62, 2.33], [8.22, 3.48, 8.27], [4.33, 3.9, 3.66], [0.2, 2.15, 3.92], [7.18, 1.12, 2.87], [4.48, 7.62, 8.11], [7.32, 6.55, 10.21], [1.07, 4.06, 8.98]]}}, "density": {"method": "The volume that VASP's r²SCAN+rVV10 gave after the learned potential's quench.", "known_error": "It was 4% from the measured density (root mean square) in 45 oxide glasses and dense films.", "g_per_cm3": 6.22}, "thermal_conductivity": {"method": "Calculated by the harmonic theory of Allen and Feldman, in r²SCAN+rVV10 without spin, by our plane-wave PAW DFT code. That relaxed the cell's atoms again at its volume, to 0.003 eV/Å, and found its force constants by perturbation theory, at 500 eV and Γ. They were interpolated to 4×4×4 wavevectors, with the long-ranged forces of the Born charges. A mode's diffusivity sums its couplings to the others by the heat flux, and we gave that sum's delta function a Gaussian's standard deviation of 1.1 meV, which is four spacings of the lower half of the modes. The modes have Bose–Einstein statistics, and the structure is frozen at every temperature. Anharmonicity, the long free paths of sound waves, any electrons' heat and a film's interfaces are left out.", "known_error": "It usually reads low, and it failed its check on films. For about 55 bulk oxide glasses at room temperature, it gave a median 0.8 of the measured value, and 0.65 to 1.1 for eight in ten. About a quarter of those were measured as diffusivities, which we multiplied by our own heat capacities. For 19 oxide and nitride films the median was 0.8 too, but that range was 0.5 to 1.6, and it predicted the changes between one laboratory's films no better than assuming none. In–Zn and In–Ga–Zn oxides read 0.45 to 0.75, and no oxide of Hf or Zr could be checked. Other temperatures are nearly unchecked, and the cold values can be much lower still, as Si₃N₄'s was at 100 K.", "at_300_k_w_per_m_k": 0.747, "along_x_y_and_z_at_300_k_w_per_m_k": [0.767, 0.669, 0.804], "by_temperature_w_per_m_k": {"100 K": 0.412, "150 K": 0.544, "200 K": 0.637, "250 K": 0.701, "300 K": 0.747, "400 K": 0.803, "500 K": 0.834, "600 K": 0.852}}, "dielectric_response": {"method": "Perturbation theory in r²SCAN+rVV10 by our DFT code, on a shifted 2×2×2 mesh, with the ions' part from the harmonic modes at Γ. One soft mode can dominate that part in a cell.", "known_error": "These weren't themselves checked against measurements. In 356 oxide cells both constants were a median 2% above those of a method in VASP, whose static constant erred by about 25% against measured oxides. That one was 1.6 to 1.8 times too high for five of nine films with much La or Zr, and only 0.4 to 0.6 of the four highest measured constants, those of Nb₂O₅, SrTa₂O₆, LaLuO₃ and a bismuth borate.", "electronic_dielectric_constant": 4.08, "static_dielectric_constant": 13.1, "mean_born_charges_e": {"Ga": 2.95, "In": 3.32, "O": -2.04, "Sn": 3.98}}, "run_times": ["r²SCAN+rVV10 relaxation, perturbation theory with a field and Allen–Feldman sums in our DFT code (96 atoms): 744 s on 16 vCPUs (AMD EPYC)."]}